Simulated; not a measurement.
{"formula": "Ca2Au4ZnGa3", "space_group": "P-4m2", "property": "Mössbauer parameters", "of": {"nucleus": "197Au"}, "method": {"name": "r²SCAN", "program": "dft", "known_error": "Those of linear gold(I) were 11 to 38% too small, and those of square-planar gold(III) up to 1.9 mm/s off, most of all where the measured one is near zero."}, "notes": ["Spin–orbit coupling is left out, which can move the gradients at and beside Au. In our tests it moved some heavy elements' by next to nothing, and Bi's in Bi₂Se₃ by over half.", "The line was fitted to shifts from −1.47 to +2.45 mm/s, so one outside that range may be further off."], "caution": "Some of these results are doubtful; see the notes after them.", "values": {"sites": {"Au1": {"isomer_shift_mm_per_s": null, "quadrupole_splitting_mm_per_s": 0.23, "Vzz_1e21_V_per_m2": 2.17, "asymmetry": 0, "Vzz_axis": "along c"}, "Au2": {"isomer_shift_mm_per_s": null, "quadrupole_splitting_mm_per_s": 0.28, "Vzz_1e21_V_per_m2": 2.67, "asymmetry": 0, "Vzz_axis": "along c"}, "Au3": {"isomer_shift_mm_per_s": null, "quadrupole_splitting_mm_per_s": 0.9, "Vzz_1e21_V_per_m2": 8.36, "asymmetry": 0.31, "Vzz_axis": "at right angles to c"}}}, "structure": {"cell": {"a": 4.333, "c": 10.761}, "sites": [["Ca", "2g", 0, 0.5, 0.2494], ["Au", "1a", 0, 0, 0], ["Au", "1b", 0.5, 0.5, 0], ["Au", "2g", 0, 0.5, 0.6354], ["Zn", "1c", 0.5, 0.5, 0.5], ["Ga", "1d", 0, 0, 0.5], ["Ga", "2g", 0, 0.5, 0.868]], "relaxed_in": "r²SCAN", "starting_structure": "a calculated one from the Alexandria database"}, "ground_state": {"method": "r²SCAN", "program": "dft", "energy_above_hull_meV_per_atom": 2, "magnetic_order": "none"}, "notes_on_the_results": {"notes": ["The parameters are for atoms at rest. Velocities are for the γ ray of 77.3 keV. The splitting has the sign of eQVzz, for the ground level's tabulated quadrupole moment Q of +547 mb (Stone, IAEA, INDC(NDS)-0833, 2021). A site's number counts its element's sites in the structure's order.", "At Au1 the isomer shift comes out as +3.32 mm/s.", "At Au1, a coarser mesh of k-points changes the quadrupole splitting by 0.05 mm/s.", "At Au2 the isomer shift comes out as +3.32 mm/s.", "At Au2, a coarser mesh of k-points changes the quadrupole splitting by 0.03 mm/s.", "At Au3 the isomer shift comes out as +5.03 mm/s.", "By Löwdin's projections in the DFT code, Au1's d orbitals hold 9.61 electrons, and dxy + dx²−y² − (dxz + dyz)/2 − dz² is +0.01, with z along the axis of Vzz; Au2's d orbitals hold 9.61 electrons, and dxy + dx²−y² − (dxz + dyz)/2 − dz² is +0.01, with z along the axis of Vzz; Au3's d orbitals hold 9.63 electrons, and dxy + dx²−y² − (dxz + dyz)/2 − dz² is −0.04, with z along the axis of Vzz. These counts move charge from anions to cations, so they compare only between sites with like neighbours, and to about 0.03 electron. A positive imbalance makes Vzz more positive, but uneven p orbitals, which aren't counted, often outweigh it.", "The isomer shift is against a source in Pt, from the density at the nucleus by a straight line that is fitted to the measured shifts of 12 sites. It misses those by nearly a fifth of their range, so the shift isn't given as a value."]}, "run_times": {"this_property": ["r²SCAN single point with electric field gradients (10 atoms, 1,960 k-points): 94 s on 4 vCPUs (Intel Xeon).", "r²SCAN single point with electric field gradients on a coarser k-mesh as a check (10 atoms, 968 k-points): 86 s on 4 vCPUs (Intel Xeon).", "r²SCAN single point (10 atoms, 432 k-points): 42 s on 4 vCPUs (AMD EPYC).", "Together these used 15 vCPU-minutes."]}}